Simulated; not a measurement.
{"material": "ScSi on CdZnTe₂(001)", "family": "semiconductors under one contact", "design": {"semiconductor": "CdZnTe2", "face": "(001)", "contact": "ScSi"}, "name": "ScSi on CdZnTe₂(001)", "semiconductor": "CdZnTe2", "semiconductor_face": "(001)", "contact": "ScSi", "contact_structure": "CrB type", "contact_space_group": "Cmcm", "spin": "none, so any magnetic order is left out", "terminating_element": null, "segregated_element": null, "method": "Periodic cells of alternating semiconductor and contact, each with two interfaces and its own orientation of the contact, which takes the strain. The learned potential PET-MAD chose each cell's endings and arrangement. Our DFT code then relaxed all but the semiconductor's middle in r²SCAN (PAW, 480 eV). A barrier joins r²SCAN's Fermi level to the bulk's HSE06 band edges through the electrostatic potential in that middle, with spin–orbit coupling in the valence edge. It and the interface energy are means of the cell's two interfaces. The interface energy is against the bulk semiconductor and the strained contact, whose strain energy is the learned potential's, at the chemical potentials given, which are in the middle of any range that is left free, and against the pure element for any added atoms. That with no reservoir has each cell at the potentials that favour it least, of those that the two crystals allow with the difference between the two mixed elements held as given. A relaxation has settled once its forces are under 0.12 eV/Å and the next step promises under 0.03 eV, or once they are under 0.35 eV/Å and two steps have gained under 0.03 eV.", "check_against_measurements": {"summary": "The calculated electron barriers were compared with 84 published values, for cleanly laid metals and a few silicides on 16 semiconductors, and their difference between two semiconductors under one contact was 0.42 eV off (root mean square), or 0.38 eV without two partly finished cases. Diamond, SiC, GaN and ZnO were then set aside, as their barriers had been 0.6 to 1.2 eV off in separate checks of changing the contact, and on the other eleven it was 0.30 eV off, against 0.58 eV for predicting none, with barriers that were 0.16 eV too low on average, and nearly 0.4 eV on ZnS, ZnTe and CdTe. The difference between two contacts on one III–V crystal was worse than predicting none, and so was that between two nitrides or other such compounds on Si or Ge. On Ge, counting a later comparison, six of the seven contacts that were calculated under 0.35 eV measure 0.49 to 0.60. The ordered alloys, InAs, GaSb, AlSb, AlP, BP, BAs, BeTe, CdSe, the polar faces of CdS, compound contacts on any of these but Si and Ge, hole barriers, interface energies and the effect of changing the face are unchecked.", "properties": {"electron barrier": {"bar": "missed, with an error in a change of 0.42 eV, against a bar of 0.40 and 1.50 for predicting no change, once two partly finished cases are counted", "least_change_taken_as_resolved": "0.45 eV"}}, "failed": {"a barrier's change between two contacts on one III–V crystal": "an error in a change of 0.22 eV, against a bar of 0.40 and 0.17 for predicting no change", "a barrier's change between two nitrides or other such compounds on Si or Ge": "an error in a change of 0.36 eV, against a bar of 0.40 and 0.26 for predicting no change"}}, "notes": ["every interface is clean and at 0 K; the search lets the outer 3 to 4 Å of each crystal mix, which for a reactive metal can take up most or all of the contact, as that may be only 11 Å thick", "the search is short and can miss the lowest arrangement, and the barriers have no image lowering or band bending", "the k-mesh is shifted to leave out the zone's centre, so states at a band's very edge aren't sampled; a negative barrier means that the Fermi level lies in the band, and its size is rough", "VASP supplied the band edges' small steps from the k-mesh to the true extrema, and the spin–orbit shift", "the two mixed elements' chemical potentials differ as the energies of formation of CdTe and ZnTe do, or as nearly as the contact allows", "CdZnTe₂ is an ordered crystal, which stands for the alloy with equal parts", "a parent compound's calculated gap is 0.2 to 0.4 eV too narrow, so this crystal's is probably narrower than the real alloy's"], "caution": "Some of these results are doubtful; see the notes after them.", "electron_barrier_eV": 0.59, "hole_barrier_eV": 0.89, "hse06_band_gap_eV": 1.48, "interface_energy_J_per_m2": 0.14, "interface_energy_with_no_reservoir_J_per_m2": 1.17, "values_are": "means over the cells", "cells_without_a_result": 0, "barrier_standard_error_eV": 0.15, "barrier_standard_error_is": "from these cells' scatter", "chemical_potentials_against_the_elements_eV": {"Cd": -0.56, "Zn": -0.56, "Te": -0.56, "Sc": -0.89, "Si": -0.89}, "cells": [{"contact_face": "(110)", "contact_strains_percent": [4.0, -1.7], "area_angstrom2": 119.8, "formula": "Cd24Sc48Si36Te57Zn23", "electron_barrier_eV": 0.68, "hole_barrier_eV": 0.8, "interface_energy_J_per_m2": 0.02, "rough_electron_barriers_at_the_semiconductors_upper_and_lower_faces_from_the_field_in_its_middle_eV": [0.76, 0.6], "depth_of_the_deepest_atom_whose_bonding_differs_from_the_bulks_angstrom": 3.5, "k_mesh": [4, 2, 1], "largest_force_eV_per_angstrom": 0.096, "relaxation_settled": true, "thickest_mixed_layer_angstrom": 0.0, "contact_atoms": 84, "contact_atoms_over_3.6_angstrom_from_the_semiconductors": 60, "structure_from_the_learned_potential": {"lattice_angstrom": [[8.936, 0.0, 0.0], [0.0, 13.403, 0.0], [-2.331, 5.278, 41.219]], "species": ["Si", "Si", "Si", "Si", "Si", "Si", "Si", "Si", "Si", "Si", "Si", "Si", "Sc", "Sc", "Sc", "Sc", "Sc", "Sc", "Sc", "Sc", "Sc", "Sc", "Sc", "Sc", "Te", "Te", "Te", "Te", "Te", "Te", "Te", "Te", "Cd", "Cd", "Cd", "Cd", "Cd", "Cd", "Te", "Te", "Te", "Te", "Te", "Te", "Zn", "Zn", "Zn", "Zn", "Zn", "Zn", "Te", "Te", "Te", "Te", "Te", "Te", "Cd", "Cd", "Cd", "Cd", "Cd", "Cd", "Te", "Te", "Te", "Te", "Te", "Te", "Zn", "Zn", "Zn", "Zn", "Zn", "Zn", "Te", "Te", "Te", "Te", "Te", "Te", "Cd", "Cd", "Cd", "Cd", "Cd", "Cd", "Te", "Te", "Te", "Te", "Te", "Te", "Zn", "Zn", "Zn", "Zn", "Zn", "Zn", "Te", "Te", "Te", "Te", "Te", "Te", "Cd", "Cd", "Cd", "Cd", "Cd", "Cd", "Te", "Te", "Te", "Te", "Te", "Te", "Zn", "Zn", "Zn", "Zn", "Te", "Te", "Zn", "Te", "Te", "Te", "Te", "Te", "Sc", "Sc", "Sc", "Sc", "Sc", "Sc", "Sc", "Sc", "Sc", "Sc", "Sc", "Sc", "Si", "Si", "Si", "Si", "Si", "Si", "Si", "Si", "Si", "Si", "Si", "Si", "Sc", "Sc", "Sc", "Sc", "Sc", "Sc", "Sc", "Sc", "Sc", "Sc", "Sc", "Sc", "Si", "Si", "Si", "Si", "Si", "Si", "Si", "Si", "Si", "Si", "Si", "Si", "Sc", "Sc", "Sc", "Sc", "Sc", "Sc", "Sc", "Sc", "Sc", "Sc", "Sc", "Sc"], "cartesian_positions_angstrom": [[2.986, 4.62, -17.352], [-0.039, 6.858, -17.326], [3.006, 11.286, -17.298], [6.02, 2.368, -17.309], [5.946, 9.082, -17.303], [0.045, 0.144, -17.291], [0.611, 4.566, -16.692], [3.72, 2.266, -16.678], [6.681, 13.444, -16.623], [0.691, 11.241, -16.614], [6.541, 6.802, -16.63], [3.641, 8.99, -16.593], [2.308, 0.133, -15.801], [8.195, 9.055, -15.786], [2.217, 6.791, -15.786], [5.262, 11.272, -15.753], [5.213, 4.567, -15.767], [8.237, 2.376, -15.749], [2.249, 3.539, -14.836], [8.066, 5.797, -14.658], [5.354, 1.237, -14.591], [2.23, 10.189, -14.52], [8.318, 12.498, -14.515], [5.137, 7.963, -14.423], [3.767, 12.48, -13.644], [0.654, 7.874, -13.616], [6.804, 10.189, -13.575], [1.004, 1.434, -13.573], [3.621, 5.57, -13.53], [6.763, 3.563, -13.497], [6.85, 0.101, -12.295], [3.622, 9.149, -12.211], [1.194, 11.43, -11.9], [6.618, 6.804, -11.816], [2.241, 0.705, -10.85], [6.391, 11.278, -10.618], [6.799, 2.269, -10.563], [2.358, 7.198, -10.634], [8.826, 6.711, -9.481], [4.332, 2.225, -9.347], [8.874, 11.105, -9.31], [4.753, 6.669, -9.315], [0.247, 2.264, -9.244], [4.054, 11.215, -9.235], [-0.013, -0.013, -7.834], [8.96, 4.555, -7.854], [8.929, 8.852, -7.853], [4.488, 13.391, -7.823], [4.449, 4.488, -7.85], [4.484, 8.947, -7.869], [6.702, 0.0, -6.376], [6.702, 4.468, -6.376], [6.702, 8.936, -6.376], [2.234, 13.403, -6.376], [2.234, 4.468, -6.376], [2.234, 8.936, -6.376], [6.702, 11.169, -4.653], [6.702, 2.234, -4.653], [6.702, 6.702, -4.653], [2.234, 11.169, -4.653], [2.234, 2.234, -4.653], [2.234, 6.702, -4.653], [0.0, 11.169, -2.929], [8.936, 2.234, -2.929], [0.0, 6.702, -2.929], [4.468, 11.169, -2.929], [4.468, 2.234, -2.929], [4.468, 6.702, -2.929], [0.0, 0.0, -1.464], [8.936, 4.468, -1.464], [8.936, 8.936, -1.464], [4.468, 13.403, -1.464], [4.468, 4.468, -1.464], [4.468, 8.936, -1.464], [6.702, 0.0, 0.0], [6.702, 4.468, 0.0], [6.702, 8.936, 0.0], [2.234, 13.403, 0.0], [2.234, 4.468, 0.0], [2.234, 8.936, 0.0], [6.702, 11.169, 1.724], [6.702, 2.234, 1.724], [6.702, 6.702, 1.724], [2.234, 11.169, 1.724], [2.234, 2.234, 1.724], [2.234, 6.702, 1.724], [0.0, 11.169, 3.447], [8.936, 2.234, 3.447], [0.0, 6.702, 3.447], [4.468, 11.169, 3.447], [4.468, 2.234, 3.447], [4.468, 6.702, 3.447], [0.0, 0.0, 4.912], [8.936, 4.468, 4.912], [8.936, 8.936, 4.912], [4.468, 13.403, 4.912], [4.468, 4.468, 4.912], [4.468, 8.936, 4.912], [6.702, 0.0, 6.376], [6.702, 4.468, 6.376], [6.702, 8.936, 6.376], [2.234, 13.403, 6.376], [2.234, 4.468, 6.376], [2.234, 8.936, 6.376], [6.91, 11.176, 8.132], [6.705, 2.23, 8.008], [6.608, 6.687, 8.147], [2.309, 11.158, 8.134], [2.267, 2.238, 8.029], [2.011, 6.695, 8.159], [4.311, 7.021, 9.749], [8.934, 2.082, 9.726], [0.156, 10.994, 9.879], [4.503, 2.424, 9.785], [8.75, 6.767, 9.975], [4.651, 11.147, 9.938], [8.838, 4.398, 10.854], [4.443, 0.109, 10.916], [3.998, 4.8, 10.871], [0.136, 13.246, 11.108], [2.013, 4.197, 12.504], [6.721, 0.147, 12.64], [5.267, 10.938, 12.678], [2.502, 13.194, 12.868], [7.962, 10.374, 13.387], [7.664, 4.014, 13.44], [1.95, 8.465, 13.466], [4.996, 6.399, 13.529], [0.538, 6.163, 14.502], [0.198, 12.856, 14.51], [3.237, 10.75, 14.594], [6.288, 8.575, 14.689], [6.364, 1.906, 14.725], [3.533, 4.196, 14.748], [6.238, 11.905, 15.425], [0.412, 2.98, 15.632], [3.27, 0.75, 15.641], [0.384, 9.601, 15.724], [3.362, 7.449, 15.746], [6.363, 5.215, 15.756], [7.953, 7.44, 16.563], [1.854, 11.963, 16.582], [7.936, 0.801, 16.579], [4.896, 9.774, 16.613], [1.978, 5.297, 16.638], [4.948, 3.034, 16.68], [5.563, 0.67, 17.146], [8.452, 11.86, 17.166], [2.599, 2.937, 17.207], [8.602, 5.137, 17.233], [5.61, 7.424, 17.267], [2.589, 9.657, 17.262], [7.158, 9.664, 18.208], [7.207, 2.952, 18.211], [4.154, 11.941, 18.162], [1.227, 7.447, 18.257], [4.211, 5.217, 18.246], [1.204, 0.748, 18.19], [1.221, 4.176, 19.278], [1.151, 10.905, 19.239], [7.186, 6.404, 19.27], [4.182, 1.93, 19.246], [7.132, 13.128, 19.24], [4.184, 8.658, 19.278], [8.758, 1.978, 20.274], [8.749, 8.685, 20.279], [5.802, 4.204, 20.278], [2.776, 13.153, 20.252], [5.75, 10.928, 20.247], [2.815, 6.442, 20.294], [0.439, 13.082, 20.851], [0.476, 6.369, 20.888], [6.42, 1.9, 20.862], [3.413, 10.854, 20.844], [6.419, 8.615, 20.874], [3.464, 4.123, 20.87], [7.987, 10.89, 21.858], [8.032, 4.16, 21.89], [5.004, 13.118, 21.866], [2.073, 8.632, 21.87], [5.065, 6.389, 21.882], [2.057, 1.928, 21.877], [2.093, 5.36, 22.926], [2.02, 12.095, 22.904], [8.02, 7.629, 22.935], [5.048, 3.142, 22.929], [8.003, 0.916, 22.928], [4.992, 9.879, 22.911]]}, "structure_relaxed_in_r2scan": {"lattice_angstrom": [[8.936, 0.0, 0.0], [0.0, 13.403, 0.0], [-2.323, 5.316, 41.24]], "species": ["Si", "Si", "Si", "Si", "Si", "Si", "Si", "Si", "Si", "Si", "Si", "Si", "Sc", "Sc", "Sc", "Sc", "Sc", "Sc", "Sc", "Sc", "Sc", "Sc", "Sc", "Sc", "Te", "Te", "Te", "Te", "Te", "Te", "Te", "Te", "Cd", "Cd", "Cd", "Cd", "Cd", "Cd", "Te", "Te", "Te", "Te", "Te", "Te", "Zn", "Zn", "Zn", "Zn", "Zn", "Zn", "Te", "Te", "Te", "Te", "Te", "Te", "Cd", "Cd", "Cd", "Cd", "Cd", "Cd", "Te", "Te", "Te", "Te", "Te", "Te", "Zn", "Zn", "Zn", "Zn", "Zn", "Zn", "Te", "Te", "Te", "Te", "Te", "Te", "Cd", "Cd", "Cd", "Cd", "Cd", "Cd", "Te", "Te", "Te", "Te", "Te", "Te", "Zn", "Zn", "Zn", "Zn", "Zn", "Zn", "Te", "Te", "Te", "Te", "Te", "Te", "Cd", "Cd", "Cd", "Cd", "Cd", "Cd", "Te", "Te", "Te", "Te", "Te", "Te", "Zn", "Zn", "Zn", "Zn", "Te", "Te", "Zn", "Te", "Te", "Te", "Te", "Te", "Sc", "Sc", "Sc", "Sc", "Sc", "Sc", "Sc", "Sc", "Sc", "Sc", "Sc", "Sc", "Si", "Si", "Si", "Si", "Si", "Si", "Si", "Si", "Si", "Si", "Si", "Si", "Sc", "Sc", "Sc", "Sc", "Sc", "Sc", "Sc", "Sc", "Sc", "Sc", "Sc", "Sc", "Si", "Si", "Si", "Si", "Si", "Si", "Si", "Si", "Si", "Si", "Si", "Si", "Sc", "Sc", "Sc", "Sc", "Sc", "Sc", "Sc", "Sc", "Sc", "Sc", "Sc", "Sc"], "cartesian_positions_angstrom": [[2.992, 4.61, -17.352], [-0.017, 6.839, -17.335], [3.019, 11.278, -17.306], [6.029, 2.357, -17.293], [5.96, 9.065, -17.316], [0.066, 0.132, -17.272], [0.617, 4.528, -16.699], [3.719, 2.239, -16.674], [6.688, 13.423, -16.623], [0.7, 11.216, -16.636], [6.556, 6.765, -16.667], [3.644, 8.971, -16.624], [2.321, 0.078, -15.78], [8.2, 9.016, -15.801], [2.219, 6.761, -15.77], [5.252, 11.24, -15.757], [5.199, 4.553, -15.759], [8.243, 2.342, -15.729], [2.266, 3.527, -14.858], [8.1, 5.801, -14.706], [5.351, 1.218, -14.606], [2.255, 10.182, -14.569], [8.32, 12.46, -14.545], [5.177, 7.936, -14.512], [3.796, 12.449, -13.609], [0.645, 7.861, -13.616], [6.796, 10.16, -13.602], [1.071, 1.403, -13.516], [3.607, 5.526, -13.505], [6.793, 3.564, -13.514], [6.882, 0.073, -12.258], [3.641, 9.069, -12.261], [0.93, 11.207, -12.105], [6.534, 6.842, -11.945], [2.182, 1.746, -10.901], [6.424, 11.276, -10.573], [6.782, 2.398, -10.78], [2.372, 7.176, -10.618], [8.811, 6.727, -9.51], [4.415, 2.238, -9.318], [8.942, 11.104, -9.34], [4.784, 6.675, -9.318], [0.076, 2.308, -9.158], [4.052, 11.167, -9.274], [-0.007, -0.073, -7.831], [8.961, 4.684, -7.823], [8.932, 8.844, -7.856], [4.48, 13.285, -7.823], [4.447, 4.567, -7.823], [4.484, 8.945, -7.867], [6.702, 0.0, -6.376], [6.702, 4.468, -6.376], [6.702, 8.936, -6.376], [2.234, 13.403, -6.376], [2.234, 4.468, -6.376], [2.234, 8.936, -6.376], [6.702, 11.169, -4.653], [6.702, 2.234, -4.653], [6.702, 6.702, -4.653], [2.234, 11.169, -4.653], [2.234, 2.234, -4.653], [2.234, 6.702, -4.653], [0.0, 11.169, -2.929], [8.936, 2.234, -2.929], [0.0, 6.702, -2.929], [4.468, 11.169, -2.929], [4.468, 2.234, -2.929], [4.468, 6.702, -2.929], [0.0, 0.0, -1.464], [8.936, 4.468, -1.464], [8.936, 8.936, -1.464], [4.468, 13.403, -1.464], [4.468, 4.468, -1.464], [4.468, 8.936, -1.464], [6.702, 0.0, 0.0], [6.702, 4.468, 0.0], [6.702, 8.936, 0.0], [2.234, 13.403, 0.0], [2.234, 4.468, 0.0], [2.234, 8.936, 0.0], [6.702, 11.169, 1.724], [6.702, 2.234, 1.724], [6.702, 6.702, 1.724], [2.234, 11.169, 1.724], [2.234, 2.234, 1.724], [2.234, 6.702, 1.724], [0.0, 11.169, 3.447], [8.936, 2.234, 3.447], [0.0, 6.702, 3.447], [4.468, 11.169, 3.447], [4.468, 2.234, 3.447], [4.468, 6.702, 3.447], [0.0, 0.0, 4.912], [8.936, 4.468, 4.912], [8.936, 8.936, 4.912], [4.468, 13.403, 4.912], [4.468, 4.468, 4.912], [4.468, 8.936, 4.912], [6.702, 0.0, 6.376], [6.702, 4.468, 6.376], [6.702, 8.936, 6.376], [2.234, 13.403, 6.376], [2.234, 4.468, 6.376], [2.234, 8.936, 6.376], [6.872, 11.181, 8.162], [6.698, 2.228, 8.002], [6.589, 6.682, 8.146], [2.289, 11.165, 8.134], [2.274, 2.242, 8.033], [2.026, 6.695, 8.161], [4.31, 7.035, 9.759], [8.931, 2.079, 9.708], [0.148, 10.99, 9.883], [4.512, 2.457, 9.774], [8.748, 6.765, 9.953], [4.612, 11.158, 9.976], [8.854, 4.399, 10.851], [4.408, 0.146, 10.907], [3.985, 4.826, 10.916], [0.098, 13.248, 11.096], [2.018, 4.117, 12.489], [6.715, 0.145, 12.597], [5.262, 11.067, 12.742], [2.484, 13.264, 12.898], [7.95, 10.369, 13.382], [7.661, 3.97, 13.438], [1.934, 8.433, 13.46], [5.007, 6.372, 13.533], [0.511, 6.144, 14.537], [0.198, 12.789, 14.526], [3.213, 10.709, 14.603], [6.291, 8.544, 14.711], [6.326, 1.875, 14.716], [3.514, 4.192, 14.747], [6.252, 11.882, 15.459], [0.403, 3.014, 15.634], [3.292, 0.754, 15.64], [0.383, 9.59, 15.71], [3.378, 7.455, 15.734], [6.383, 5.218, 15.758], [7.947, 7.443, 16.584], [1.862, 11.954, 16.582], [7.934, 0.803, 16.554], [4.9, 9.76, 16.616], [1.982, 5.284, 16.639], [4.943, 3.026, 16.665], [5.567, 0.664, 17.135], [8.461, 11.846, 17.164], [2.595, 2.922, 17.194], [8.594, 5.13, 17.245], [5.604, 7.4, 17.272], [2.587, 9.634, 17.257], [7.151, 9.644, 18.218], [7.187, 2.932, 18.216], [4.145, 11.908, 18.177], [1.227, 7.416, 18.267], [4.203, 5.183, 18.258], [1.178, 0.713, 18.191], [1.241, 4.193, 19.279], [1.173, 10.913, 19.242], [7.204, 6.417, 19.28], [4.2, 1.95, 19.233], [7.149, 13.141, 19.232], [4.199, 8.671, 19.28], [8.77, 1.988, 20.268], [8.768, 8.696, 20.277], [5.812, 4.216, 20.288], [2.788, 13.17, 20.241], [5.763, 10.942, 20.246], [2.836, 6.453, 20.303], [0.443, 13.076, 20.857], [0.486, 6.362, 20.904], [6.423, 1.898, 20.869], [3.419, 10.85, 20.86], [6.425, 8.603, 20.892], [3.466, 4.119, 20.885], [7.988, 10.883, 21.87], [8.029, 4.16, 21.913], [5.005, 13.113, 21.872], [2.072, 8.631, 21.894], [5.07, 6.385, 21.919], [2.053, 1.924, 21.89], [2.119, 5.394, 22.938], [2.042, 12.124, 22.903], [8.048, 7.653, 22.944], [5.074, 3.172, 22.936], [8.027, 0.944, 22.919], [5.022, 9.902, 22.911]]}}, {"contact_face": "(021)", "contact_strains_percent": [0.1, -2.6], "area_angstrom2": 119.8, "formula": "Cd23Sc52Si40Te55Zn24", "electron_barrier_eV": 0.27, "hole_barrier_eV": 1.21, "interface_energy_J_per_m2": 0.29, "rough_electron_barriers_at_the_semiconductors_upper_and_lower_faces_from_the_field_in_its_middle_eV": [0.11, 0.43], "depth_of_the_deepest_atom_whose_bonding_differs_from_the_bulks_angstrom": 3.4, "k_mesh": [4, 2, 1], "largest_force_eV_per_angstrom": 0.085, "relaxation_settled": true, "thickest_mixed_layer_angstrom": 1.8, "contact_atoms": 92, "contact_atoms_over_3.6_angstrom_from_the_semiconductors": 66, "structure_from_the_learned_potential": {"lattice_angstrom": [[4.468, 4.468, 0.0], [-13.403, 13.403, 0.0], [6.941, -3.486, 41.889]], "species": ["Sc", "Sc", "Sc", "Sc", "Sc", "Sc", "Sc", "Sc", "Sc", "Sc", "Si", "Si", "Si", "Si", "Si", "Si", "Si", "Si", "Si", "Si", "Sc", "Sc", "Sc", "Sc", "Sc", "Sc", "Sc", "Sc", "Sc", "Sc", "Te", "Te", "Te", "Te", "Te", "Te", "Sc", "Cd", "Cd", "Cd", "Cd", "Cd", "Te", "Te", "Te", "Te", "Te", "Te", "Zn", "Zn", "Zn", "Zn", "Zn", "Zn", "Te", "Te", "Te", "Te", "Te", "Te", "Cd", "Cd", "Cd", "Cd", "Cd", "Cd", "Te", "Te", "Te", "Te", "Te", "Te", "Zn", "Zn", "Zn", "Zn", "Zn", "Zn", "Te", "Te", "Te", "Te", "Te", "Te", "Cd", "Cd", "Cd", "Cd", "Cd", "Cd", "Te", "Te", "Te", "Te", "Te", "Te", "Zn", "Zn", "Zn", "Zn", "Zn", "Zn", "Te", "Te", "Te", "Te", "Te", "Te", "Cd", "Cd", "Cd", "Cd", "Cd", "Cd", "Te", "Te", "Te", "Te", "Te", "Te", "Zn", "Zn", "Zn", "Zn", "Zn", "Sc", "Te", "Te", "Te", "Te", "Te", "Te", "Te", "Zn", "Sc", "Sc", "Sc", "Sc", "Sc", "Sc", "Sc", "Sc", "Sc", "Sc", "Si", "Si", "Si", "Si", "Si", "Si", "Si", "Si", "Si", "Si", "Sc", "Sc", "Sc", "Sc", "Sc", "Sc", "Sc", "Sc", "Sc", "Sc", "Si", "Si", "Si", "Si", "Si", "Si", "Si", "Si", "Si", "Si", "Sc", "Sc", "Sc", "Sc", "Sc", "Sc", "Sc", "Sc", "Sc", "Sc", "Si", "Si", "Si", "Si", "Si", "Si", "Si", "Si", "Si", "Si"], "cartesian_positions_angstrom": [[-4.62, 8.335, -17.923], [2.51, 4.752, -17.877], [-8.208, 10.141, -17.879], [-11.767, 11.89, -17.868], [-1.077, 6.545, -17.852], [-3.163, 11.252, -17.759], [-0.488, 3.219, -17.723], [-4.085, 5.005, -17.702], [-10.327, 14.808, -17.707], [-6.712, 13.074, -17.692], [-5.585, 10.816, -16.621], [1.497, 7.211, -16.609], [-2.101, 8.993, -16.603], [0.566, 0.989, -16.59], [-9.159, 12.567, -16.562], [-6.661, 8.705, -16.179], [0.513, 5.145, -15.967], [-9.376, 16.744, -15.951], [-3.169, 6.945, -15.897], [-10.178, 10.531, -15.735], [-1.938, 4.707, -15.134], [-11.343, 12.919, -14.988], [-5.721, 6.496, -14.916], [-4.527, 12.715, -14.899], [1.644, 2.848, -14.864], [-7.514, 11.131, -14.867], [-4.227, 9.327, -14.814], [2.997, 5.813, -14.786], [-8.291, 14.484, -14.779], [-0.498, 7.699, -14.775], [-6.668, 8.836, -12.916], [-6.627, 12.982, -12.78], [-2.289, 9.031, -12.71], [-10.492, 14.059, -12.677], [-2.834, 4.219, -12.582], [1.643, 4.512, -12.515], [-9.92, 11.15, -12.605], [-2.199, 6.608, -11.093], [-6.643, 6.73, -10.87], [-2.16, 2.191, -10.766], [-6.672, 10.848, -10.759], [2.432, 2.62, -10.559], [-9.167, 11.154, -9.6], [-4.383, 6.727, -9.275], [-0.066, 6.666, -9.256], [-4.42, 11.183, -9.224], [-8.554, 15.646, -9.378], [0.058, 2.161, -9.169], [-4.508, 13.526, -7.868], [-8.96, 13.456, -7.94], [-0.001, 8.925, -7.817], [-4.455, 8.937, -7.776], [0.021, -0.174, -7.79], [-0.006, 4.433, -7.782], [-6.702, 13.403, -6.376], [-11.169, 13.403, -6.376], [-2.234, 8.936, -6.376], [-6.702, 8.936, -6.376], [2.234, 4.468, -6.376], [-2.234, 4.468, -6.376], [-6.702, 11.169, -4.653], [-11.169, 11.169, -4.653], [-2.234, 6.702, -4.653], [-6.702, 6.702, -4.653], [-11.169, 15.637, -4.653], [2.234, 6.702, -4.653], [-4.468, 11.169, -2.929], [-8.936, 11.169, -2.929], [0.0, 6.702, -2.929], [-4.468, 6.702, -2.929], [-8.936, 15.637, -2.929], [0.0, 2.234, -2.929], [-4.468, 13.403, -1.464], [-8.936, 13.403, -1.464], [0.0, 8.936, -1.464], [-4.468, 8.936, -1.464], [0.0, 0.0, -1.464], [0.0, 4.468, -1.464], [-6.702, 13.403, 0.0], [-11.169, 13.403, 0.0], [-2.234, 8.936, 0.0], [-6.702, 8.936, 0.0], [2.234, 4.468, 0.0], [-2.234, 4.468, 0.0], [-6.702, 11.169, 1.724], [-11.169, 11.169, 1.724], [-2.234, 6.702, 1.724], [-6.702, 6.702, 1.724], [-11.169, 15.637, 1.724], [2.234, 6.702, 1.724], [-4.468, 11.169, 3.447], [-8.936, 11.169, 3.447], [0.0, 6.702, 3.447], [-4.468, 6.702, 3.447], [-8.936, 15.637, 3.447], [0.0, 2.234, 3.447], [-4.468, 13.403, 4.912], [-8.936, 13.403, 4.912], [0.0, 8.936, 4.912], [-4.468, 8.936, 4.912], [0.0, 0.0, 4.912], [0.0, 4.468, 4.912], [-6.702, 13.403, 6.376], [-11.169, 13.403, 6.376], [-2.234, 8.936, 6.376], [-6.702, 8.936, 6.376], [2.234, 4.468, 6.376], [-2.234, 4.468, 6.376], [-6.788, 11.166, 8.07], [-11.103, 11.174, 8.085], [-2.126, 6.703, 8.06], [-7.023, 6.697, 8.082], [-10.998, 15.636, 8.053], [2.345, 6.701, 8.08], [-4.567, 6.754, 9.535], [0.17, 2.224, 9.762], [-8.826, 15.69, 9.883], [0.1, 6.694, 9.872], [-8.937, 11.243, 9.951], [-4.711, 10.961, 9.96], [-4.86, 13.35, 11.098], [-0.11, 9.066, 10.982], [0.434, 4.427, 11.19], [-13.078, 13.477, 11.314], [-8.95, 13.525, 11.406], [-4.852, 8.415, 11.863], [-2.233, 9.123, 12.612], [2.612, 4.49, 12.836], [-6.715, 13.92, 13.002], [-7.482, 8.314, 13.026], [-11.034, 13.648, 13.135], [-3.604, 5.929, 13.191], [-0.669, 3.718, 13.422], [-4.336, 10.369, 13.761], [0.785, 5.91, 15.062], [-10.2, 11.419, 15.096], [-5.861, 6.24, 15.083], [4.313, 4.281, 15.127], [1.407, 2.614, 15.146], [-2.867, 7.857, 15.138], [-5.146, 12.58, 15.202], [-8.703, 14.284, 15.229], [-6.484, 9.669, 15.223], [-2.413, 4.505, 15.385], [-7.601, 12.048, 16.265], [-0.362, 8.436, 16.272], [-1.178, 2.178, 16.313], [-3.871, 10.317, 16.296], [-11.07, 13.823, 16.46], [-4.94, 8.183, 16.868], [-7.676, 16.195, 16.906], [-8.613, 9.979, 16.888], [2.224, 4.585, 16.919], [-1.323, 6.381, 16.905], [-7.418, 7.747, 18.037], [-6.578, 13.954, 18.055], [-3.838, 5.937, 18.047], [-10.102, 15.746, 18.076], [-0.253, 4.121, 18.066], [-5.983, 10.66, 18.175], [1.216, 7.055, 18.183], [-2.367, 8.865, 18.188], [-9.563, 12.407, 18.231], [0.292, 0.794, 18.246], [-8.451, 10.161, 19.332], [-4.848, 8.395, 19.313], [-7.551, 16.399, 19.361], [2.291, 4.791, 19.35], [-1.268, 6.602, 19.33], [-5.012, 12.551, 19.896], [-5.889, 6.319, 19.894], [-8.589, 14.331, 19.929], [1.257, 2.719, 19.917], [-2.314, 4.527, 19.889], [-7.48, 12.075, 21.046], [-3.891, 10.299, 21.044], [-11.053, 13.86, 21.062], [-1.218, 2.262, 21.038], [-0.319, 8.528, 21.037], [-6.901, 8.76, 21.156], [-3.32, 6.99, 21.168], [-10.486, 10.532, 21.174], [-9.585, 16.791, 21.179], [0.251, 5.192, 21.158], [-4.905, 12.744, 22.312], [-5.788, 6.511, 22.32], [-8.488, 14.536, 22.332], [1.351, 2.923, 22.308], [-2.22, 4.732, 22.298], [-5.949, 10.667, 22.869], [-2.354, 8.901, 22.886], [-9.528, 12.453, 22.868], [0.313, 0.846, 22.87], [1.208, 7.127, 22.848]]}, "structure_relaxed_in_r2scan": {"lattice_angstrom": [[4.468, 4.468, 0.0], [-13.403, 13.403, 0.0], [6.932, -3.513, 41.941]], "species": ["Sc", "Sc", "Sc", "Sc", "Sc", "Sc", "Sc", "Sc", "Sc", "Sc", "Si", "Si", "Si", "Si", "Si", "Si", "Si", "Si", "Si", "Si", "Sc", "Sc", "Sc", "Sc", "Sc", "Sc", "Sc", "Sc", "Sc", "Sc", "Te", "Te", "Te", "Te", "Te", "Te", "Sc", "Cd", "Cd", "Cd", "Cd", "Cd", "Te", "Te", "Te", "Te", "Te", "Te", "Zn", "Zn", "Zn", "Zn", "Zn", "Zn", "Te", "Te", "Te", "Te", "Te", "Te", "Cd", "Cd", "Cd", "Cd", "Cd", "Cd", "Te", "Te", "Te", "Te", "Te", "Te", "Zn", "Zn", "Zn", "Zn", "Zn", "Zn", "Te", "Te", "Te", "Te", "Te", "Te", "Cd", "Cd", "Cd", "Cd", "Cd", "Cd", "Te", "Te", "Te", "Te", "Te", "Te", "Zn", "Zn", "Zn", "Zn", "Zn", "Zn", "Te", "Te", "Te", "Te", "Te", "Te", "Cd", "Cd", "Cd", "Cd", "Cd", "Cd", "Te", "Te", "Te", "Te", "Te", "Te", "Zn", "Zn", "Zn", "Zn", "Zn", "Sc", "Te", "Te", "Te", "Te", "Te", "Te", "Te", "Zn", "Sc", "Sc", "Sc", "Sc", "Sc", "Sc", "Sc", "Sc", "Sc", "Sc", "Si", "Si", "Si", "Si", "Si", "Si", "Si", "Si", "Si", "Si", "Sc", "Sc", "Sc", "Sc", "Sc", "Sc", "Sc", "Sc", "Sc", "Sc", "Si", "Si", "Si", "Si", "Si", "Si", "Si", "Si", "Si", "Si", "Sc", "Sc", "Sc", "Sc", "Sc", "Sc", "Sc", "Sc", "Sc", "Sc", "Si", "Si", "Si", "Si", "Si", "Si", "Si", "Si", "Si", "Si"], "cartesian_positions_angstrom": [[-4.613, 8.353, -17.924], [2.514, 4.75, -17.874], [-8.193, 10.147, -17.867], [-11.769, 11.915, -17.88], [-1.056, 6.549, -17.85], [-3.174, 11.24, -17.78], [-0.507, 3.199, -17.735], [-4.092, 4.986, -17.71], [-10.346, 14.796, -17.735], [-6.718, 13.06, -17.722], [-5.579, 10.806, -16.627], [1.495, 7.187, -16.62], [-2.096, 8.998, -16.622], [0.561, 0.977, -16.612], [-9.179, 12.566, -16.565], [-6.644, 8.7, -16.182], [0.507, 5.135, -15.973], [-9.37, 16.721, -15.977], [-3.151, 6.947, -15.914], [-10.19, 10.522, -15.747], [-1.958, 4.702, -15.166], [-11.363, 12.911, -15.009], [-5.686, 6.501, -14.94], [-4.514, 12.719, -14.915], [1.642, 2.857, -14.902], [-7.525, 11.099, -14.897], [-4.207, 9.313, -14.833], [2.985, 5.744, -14.813], [-8.334, 14.469, -14.783], [-0.508, 7.663, -14.817], [-6.642, 8.84, -12.905], [-6.618, 12.982, -12.8], [-2.264, 9.058, -12.709], [-10.561, 14.023, -12.668], [-2.788, 4.267, -12.576], [1.632, 4.516, -12.488], [-9.875, 11.147, -12.721], [-2.206, 6.639, -11.102], [-6.65, 6.757, -10.882], [-2.152, 2.209, -10.793], [-6.679, 10.863, -10.776], [2.448, 2.622, -10.6], [-9.147, 11.161, -9.549], [-4.39, 6.727, -9.259], [-0.053, 6.674, -9.247], [-4.425, 11.179, -9.21], [-8.567, 15.656, -9.348], [0.067, 2.167, -9.169], [-4.507, 13.525, -7.885], [-8.956, 13.452, -7.956], [-0.005, 8.926, -7.831], [-4.462, 8.933, -7.787], [0.015, -0.159, -7.799], [-0.008, 4.438, -7.802], [-6.702, 13.403, -6.376], [-11.169, 13.403, -6.376], [-2.234, 8.936, -6.376], [-6.702, 8.936, -6.376], [2.234, 4.468, -6.376], [-2.234, 4.468, -6.376], [-6.702, 11.169, -4.653], [-11.169, 11.169, -4.653], [-2.234, 6.702, -4.653], [-6.702, 6.702, -4.653], [-11.169, 15.637, -4.653], [2.234, 6.702, -4.653], [-4.468, 11.169, -2.929], [-8.936, 11.169, -2.929], [0.0, 6.702, -2.929], [-4.468, 6.702, -2.929], [-8.936, 15.637, -2.929], [0.0, 2.234, -2.929], [-4.468, 13.403, -1.464], [-8.936, 13.403, -1.464], [0.0, 8.936, -1.464], [-4.468, 8.936, -1.464], [0.0, 0.0, -1.464], [0.0, 4.468, -1.464], [-6.702, 13.403, 0.0], [-11.169, 13.403, 0.0], [-2.234, 8.936, 0.0], [-6.702, 8.936, 0.0], [2.234, 4.468, 0.0], [-2.234, 4.468, 0.0], [-6.702, 11.169, 1.724], [-11.169, 11.169, 1.724], [-2.234, 6.702, 1.724], [-6.702, 6.702, 1.724], [-11.169, 15.637, 1.724], [2.234, 6.702, 1.724], [-4.468, 11.169, 3.447], [-8.936, 11.169, 3.447], [0.0, 6.702, 3.447], [-4.468, 6.702, 3.447], [-8.936, 15.637, 3.447], [0.0, 2.234, 3.447], [-4.468, 13.403, 4.912], [-8.936, 13.403, 4.912], [0.0, 8.936, 4.912], [-4.468, 8.936, 4.912], [0.0, 0.0, 4.912], [0.0, 4.468, 4.912], [-6.702, 13.403, 6.376], [-11.169, 13.403, 6.376], [-2.234, 8.936, 6.376], [-6.702, 8.936, 6.376], [2.234, 4.468, 6.376], [-2.234, 4.468, 6.376], [-6.77, 11.168, 8.088], [-11.094, 11.173, 8.11], [-2.123, 6.704, 8.082], [-7.028, 6.704, 8.099], [-11.007, 15.637, 8.076], [2.35, 6.702, 8.097], [-4.57, 6.744, 9.516], [0.17, 2.244, 9.77], [-8.824, 15.706, 9.865], [0.111, 6.7, 9.864], [-8.927, 11.242, 9.936], [-4.699, 10.984, 9.95], [-4.852, 13.356, 11.112], [-0.094, 9.064, 10.998], [0.432, 4.454, 11.234], [-13.075, 13.486, 11.336], [-8.943, 13.542, 11.409], [-4.841, 8.304, 11.962], [-2.254, 9.175, 12.557], [2.624, 4.479, 12.825], [-6.722, 13.93, 12.982], [-7.496, 8.326, 13.051], [-11.012, 13.639, 13.105], [-3.551, 5.892, 13.165], [-0.688, 3.688, 13.419], [-4.317, 10.329, 13.788], [0.778, 5.965, 15.071], [-10.193, 11.45, 15.104], [-5.829, 6.259, 15.066], [4.3, 4.288, 15.16], [1.419, 2.583, 15.128], [-2.86, 7.889, 15.128], [-5.154, 12.588, 15.194], [-8.686, 14.277, 15.254], [-6.512, 9.705, 15.231], [-2.415, 4.523, 15.408], [-7.598, 12.054, 16.269], [-0.364, 8.444, 16.259], [-1.202, 2.183, 16.295], [-3.874, 10.339, 16.295], [-11.08, 13.826, 16.452], [-4.935, 8.199, 16.861], [-7.667, 16.203, 16.909], [-8.615, 9.98, 16.899], [2.21, 4.58, 16.916], [-1.337, 6.399, 16.905], [-7.412, 7.772, 18.034], [-6.58, 13.975, 18.057], [-3.837, 5.954, 18.035], [-10.086, 15.771, 18.067], [-0.259, 4.14, 18.083], [-5.995, 10.652, 18.172], [1.2, 7.051, 18.164], [-2.382, 8.853, 18.174], [-9.574, 12.4, 18.213], [0.28, 0.791, 18.229], [-8.456, 10.173, 19.369], [-4.858, 8.403, 19.339], [-7.558, 16.403, 19.387], [2.285, 4.801, 19.374], [-1.278, 6.616, 19.356], [-5.006, 12.556, 19.908], [-5.888, 6.314, 19.885], [-8.587, 14.333, 19.947], [1.264, 2.721, 19.928], [-2.316, 4.526, 19.899], [-7.473, 12.079, 21.069], [-3.888, 10.306, 21.061], [-11.048, 13.859, 21.102], [-1.214, 2.27, 21.062], [-0.317, 8.534, 21.056], [-6.921, 8.728, 21.173], [-3.343, 6.959, 21.175], [-10.499, 10.516, 21.179], [-9.599, 16.768, 21.183], [0.233, 5.174, 21.155], [-4.928, 12.721, 22.333], [-5.809, 6.487, 22.344], [-8.5, 14.52, 22.354], [1.338, 2.905, 22.332], [-2.239, 4.714, 22.319], [-5.956, 10.634, 22.868], [-2.364, 8.867, 22.898], [-9.528, 12.424, 22.884], [0.308, 0.816, 22.883], [1.202, 7.105, 22.856]]}}, {"contact_face": "(110)", "contact_strains_percent": [5.2, -2.9], "area_angstrom2": 99.8, "formula": "Cd20Sc39Si30Te46Zn19", "electron_barrier_eV": 0.97, "hole_barrier_eV": 0.51, "interface_energy_J_per_m2": 0.1, "rough_electron_barriers_at_the_semiconductors_upper_and_lower_faces_from_the_field_in_its_middle_eV": [0.59, 1.34], "k_mesh": [4, 2, 1], "largest_force_eV_per_angstrom": 0.051, "relaxation_settled": true, "thickest_mixed_layer_angstrom": 0.0, "contact_atoms": 69, "contact_atoms_over_3.6_angstrom_from_the_semiconductors": 49, "structure_from_the_learned_potential": {"lattice_angstrom": [[4.468, 4.468, 0.0], [-13.403, 8.936, 0.0], [0.226, -1.876, 40.347]], "species": ["Si", "Si", "Si", "Si", "Si", "Si", "Si", "Si", "Si", "Si", "Sc", "Sc", "Sc", "Sc", "Sc", "Sc", "Sc", "Sc", "Sc", "Sc", "Te", "Te", "Te", "Te", "Te", "Cd", "Cd", "Cd", "Cd", "Cd", "Te", "Te", "Te", "Te", "Te", "Zn", "Zn", "Zn", "Zn", "Zn", "Te", "Te", "Te", "Te", "Te", "Cd", "Cd", "Cd", "Cd", "Cd", "Te", "Te", "Te", "Te", "Te", "Zn", "Zn", "Zn", "Zn", "Zn", "Te", "Te", "Te", "Te", "Te", "Cd", "Cd", "Cd", "Cd", "Cd", "Te", "Te", "Te", "Te", "Te", "Zn", "Zn", "Zn", "Zn", "Zn", "Te", "Te", "Te", "Te", "Te", "Cd", "Cd", "Cd", "Cd", "Cd", "Te", "Te", "Te", "Te", "Te", "Zn", "Zn", "Zn", "Zn", "Te", "Te", "Te", "Te", "Te", "Te", "Sc", "Sc", "Sc", "Sc", "Sc", "Sc", "Sc", "Sc", "Sc", "Si", "Si", "Si", "Si", "Si", "Si", "Si", "Si", "Si", "Si", "Sc", "Sc", "Sc", "Sc", "Sc", "Sc", "Sc", "Sc", "Sc", "Sc", "Si", "Si", "Si", "Si", "Si", "Si", "Si", "Si", "Si", "Si", "Sc", "Sc", "Sc", "Sc", "Sc", "Sc", "Sc", "Sc", "Sc", "Sc"], "cartesian_positions_angstrom": [[-8.214, 12.866, -16.688], [-5.563, 6.624, -16.695], [-9.129, 7.521, -16.684], [1.598, 4.809, -16.688], [-1.98, 5.72, -16.686], [-7.661, 5.646, -16.031], [-6.734, 10.989, -16.004], [3.124, 2.917, -16.023], [-4.051, 4.739, -15.983], [-0.498, 3.836, -15.977], [-0.818, 1.23, -15.182], [0.078, 6.601, -15.192], [-3.51, 7.508, -15.187], [-7.079, 8.406, -15.15], [-10.651, 9.28, -15.139], [-5.859, 5.434, -14.005], [-4.9, 10.73, -13.913], [1.396, 3.433, -14.016], [-8.475, 11.545, -13.916], [-2.246, 4.441, -13.892], [1.819, 6.062, -13.021], [-1.651, 7.254, -13.038], [0.905, 0.775, -12.942], [-5.216, 8.074, -12.955], [-8.857, 8.896, -12.905], [-6.685, 11.141, -11.345], [2.584, 2.785, -11.265], [-7.027, 6.105, -11.267], [-2.33, 5.814, -10.655], [-2.152, 3.098, -10.637], [-9.035, 6.657, -9.328], [-8.821, 11.211, -9.328], [0.209, 2.3, -9.348], [-4.677, 6.632, -9.343], [-0.009, 6.696, -9.221], [-8.935, 8.935, -7.874], [-4.5, 4.475, -7.813], [-4.476, 8.868, -7.875], [0.011, 0.064, -7.878], [0.034, 4.448, -7.813], [-11.169, 8.936, -6.376], [-2.234, 8.936, -6.376], [-6.702, 8.936, -6.376], [2.234, 4.468, -6.376], [-2.234, 4.468, -6.376], [-6.702, 11.169, -4.653], [-2.234, 6.702, -4.653], [-6.702, 6.702, -4.653], [-11.169, 11.169, -4.653], [-2.234, 2.234, -4.653], [-8.936, 6.702, -2.929], [0.0, 6.702, -2.929], [-4.468, 6.702, -2.929], [-8.936, 11.169, -2.929], [0.0, 2.234, -2.929], [-8.936, 8.936, -1.464], [-4.468, 4.468, -1.464], [-4.468, 8.936, -1.464], [0.0, 0.0, -1.464], [0.0, 4.468, -1.464], [-11.169, 8.936, 0.0], [-2.234, 8.936, 0.0], [-6.702, 8.936, 0.0], [2.234, 4.468, 0.0], [-2.234, 4.468, 0.0], [-6.702, 11.169, 1.724], [-2.234, 6.702, 1.724], [-6.702, 6.702, 1.724], [-11.169, 11.169, 1.724], [-2.234, 2.234, 1.724], [-8.936, 6.702, 3.447], [0.0, 6.702, 3.447], [-4.468, 6.702, 3.447], [-8.936, 11.169, 3.447], [0.0, 2.234, 3.447], [-8.936, 8.936, 4.912], [-4.468, 4.468, 4.912], [-4.468, 8.936, 4.912], [0.0, 0.0, 4.912], [0.0, 4.468, 4.912], [-11.169, 8.936, 6.376], [-2.234, 8.936, 6.376], [-6.702, 8.936, 6.376], [2.234, 4.468, 6.376], [-2.234, 4.468, 6.376], [-6.606, 11.163, 8.045], [-2.322, 6.699, 8.189], [-6.542, 6.71, 8.12], [-11.016, 11.182, 8.024], [-2.477, 2.226, 8.089], [0.028, 2.003, 9.53], [-8.825, 11.203, 9.797], [-0.096, 6.651, 9.956], [-8.895, 6.941, 9.827], [-4.518, 6.716, 10.058], [0.252, 4.246, 10.732], [-4.71, 9.103, 10.964], [-13.003, 8.979, 11.243], [-9.122, 9.106, 11.356], [2.45, 4.111, 12.393], [-6.833, 9.593, 12.819], [-3.014, 9.21, 13.158], [-11.112, 9.066, 13.148], [-3.872, 3.982, 13.255], [-0.519, 3.135, 13.275], [0.457, 5.702, 14.265], [-3.327, 6.549, 14.378], [-6.907, 7.276, 14.38], [-0.415, 0.506, 14.399], [1.718, 2.645, 15.151], [-8.222, 10.692, 15.254], [-4.804, 9.725, 15.376], [-5.612, 4.375, 15.464], [-2.059, 3.55, 15.525], [-1.422, 6.252, 16.286], [-8.678, 8.01, 16.27], [-5.065, 7.162, 16.331], [2.16, 5.402, 16.34], [-12.119, 8.914, 16.41], [-9.765, 12.377, 16.891], [0.11, 4.339, 16.923], [-6.264, 11.48, 16.936], [-7.174, 6.137, 16.969], [-3.553, 5.278, 16.998], [-6.596, 8.891, 17.925], [-3.002, 8.001, 17.947], [-10.091, 9.804, 17.958], [-0.249, 1.761, 17.936], [-3.881, 2.65, 17.973], [1.888, 4.093, 18.999], [-7.975, 12.142, 19.012], [-1.685, 4.975, 18.986], [-5.312, 5.875, 19.009], [-8.897, 6.773, 19.001], [1.548, 1.496, 20.016], [-8.296, 9.525, 20.014], [-2.028, 2.378, 20.004], [-1.16, 7.731, 20.011], [-4.743, 8.622, 20.001], [-10.392, 8.525, 20.613], [-6.833, 7.618, 20.602], [-0.548, 0.487, 20.609], [0.343, 5.837, 20.61], [-3.247, 6.722, 20.606], [-6.252, 10.373, 21.621], [-7.162, 5.011, 21.611], [-9.816, 11.272, 21.628], [0.007, 3.229, 21.626], [-3.572, 4.118, 21.618], [2.172, 5.571, 22.673], [-12.128, 9.149, 22.681], [-1.404, 6.471, 22.672], [-4.996, 7.363, 22.653], [-8.551, 8.25, 22.668]]}, "structure_relaxed_in_r2scan": {"lattice_angstrom": [[4.468, 4.468, 0.0], [-13.403, 8.936, 0.0], [0.245, -1.815, 40.394]], "species": ["Si", "Si", "Si", "Si", "Si", "Si", "Si", "Si", "Si", "Si", "Sc", "Sc", "Sc", "Sc", "Sc", "Sc", "Sc", "Sc", "Sc", "Sc", "Te", "Te", "Te", "Te", "Te", "Cd", "Cd", "Cd", "Cd", "Cd", "Te", "Te", "Te", "Te", "Te", "Zn", "Zn", "Zn", "Zn", "Zn", "Te", "Te", "Te", "Te", "Te", "Cd", "Cd", "Cd", "Cd", "Cd", "Te", "Te", "Te", "Te", "Te", "Zn", "Zn", "Zn", "Zn", "Zn", "Te", "Te", "Te", "Te", "Te", "Cd", "Cd", "Cd", "Cd", "Cd", "Te", "Te", "Te", "Te", "Te", "Zn", "Zn", "Zn", "Zn", "Zn", "Te", "Te", "Te", "Te", "Te", "Cd", "Cd", "Cd", "Cd", "Cd", "Te", "Te", "Te", "Te", "Te", "Zn", "Zn", "Zn", "Zn", "Te", "Te", "Te", "Te", "Te", "Te", "Sc", "Sc", "Sc", "Sc", "Sc", "Sc", "Sc", "Sc", "Sc", "Si", "Si", "Si", "Si", "Si", "Si", "Si", "Si", "Si", "Si", "Sc", "Sc", "Sc", "Sc", "Sc", "Sc", "Sc", "Sc", "Sc", "Sc", "Si", "Si", "Si", "Si", "Si", "Si", "Si", "Si", "Si", "Si", "Sc", "Sc", "Sc", "Sc", "Sc", "Sc", "Sc", "Sc", "Sc", "Sc"], "cartesian_positions_angstrom": [[-8.22, 12.87, -16.702], [-5.574, 6.64, -16.716], [-9.139, 7.533, -16.704], [1.598, 4.816, -16.694], [-1.988, 5.737, -16.694], [-7.67, 5.654, -16.044], [-6.736, 10.991, -16.018], [3.126, 2.907, -16.031], [-4.057, 4.742, -15.976], [-0.489, 3.826, -15.969], [-0.819, 1.199, -15.162], [0.064, 6.592, -15.171], [-3.532, 7.51, -15.18], [-7.091, 8.393, -15.151], [-10.664, 9.255, -15.131], [-5.864, 5.437, -14.028], [-4.903, 10.735, -13.918], [1.409, 3.459, -14.021], [-8.467, 11.564, -13.916], [-2.231, 4.456, -13.898], [1.804, 6.085, -13.011], [-1.664, 7.26, -13.029], [0.892, 0.807, -12.947], [-5.225, 8.068, -12.971], [-8.86, 8.907, -12.928], [-6.68, 11.152, -11.351], [2.674, 2.845, -11.326], [-7.093, 6.063, -11.317], [-2.326, 5.817, -10.638], [-2.157, 3.102, -10.619], [-9.025, 6.657, -9.329], [-8.817, 11.208, -9.325], [0.227, 2.302, -9.366], [-4.688, 6.632, -9.359], [-0.008, 6.697, -9.196], [-8.935, 8.933, -7.869], [-4.497, 4.493, -7.813], [-4.477, 8.871, -7.877], [0.01, 0.067, -7.881], [0.03, 4.434, -7.814], [-11.169, 8.936, -6.376], [-2.234, 8.936, -6.376], [-6.702, 8.936, -6.376], [2.234, 4.468, -6.376], [-2.234, 4.468, -6.376], [-6.702, 11.169, -4.653], [-2.234, 6.702, -4.653], [-6.702, 6.702, -4.653], [-11.169, 11.169, -4.653], [-2.234, 2.234, -4.653], [-8.936, 6.702, -2.929], [0.0, 6.702, -2.929], [-4.468, 6.702, -2.929], [-8.936, 11.169, -2.929], [0.0, 2.234, -2.929], [-8.936, 8.936, -1.464], [-4.468, 4.468, -1.464], [-4.468, 8.936, -1.464], [0.0, 0.0, -1.464], [0.0, 4.468, -1.464], [-11.169, 8.936, 0.0], [-2.234, 8.936, 0.0], [-6.702, 8.936, 0.0], [2.234, 4.468, 0.0], [-2.234, 4.468, 0.0], [-6.702, 11.169, 1.724], [-2.234, 6.702, 1.724], [-6.702, 6.702, 1.724], [-11.169, 11.169, 1.724], [-2.234, 2.234, 1.724], [-8.936, 6.702, 3.447], [0.0, 6.702, 3.447], [-4.468, 6.702, 3.447], [-8.936, 11.169, 3.447], [0.0, 2.234, 3.447], [-8.936, 8.936, 4.912], [-4.468, 4.468, 4.912], [-4.468, 8.936, 4.912], [0.0, 0.0, 4.912], [0.0, 4.468, 4.912], [-11.169, 8.936, 6.376], [-2.234, 8.936, 6.376], [-6.702, 8.936, 6.376], [2.234, 4.468, 6.376], [-2.234, 4.468, 6.376], [-6.621, 11.162, 8.042], [-2.33, 6.7, 8.175], [-6.545, 6.708, 8.106], [-11.034, 11.181, 8.02], [-2.503, 2.229, 8.073], [0.004, 2.001, 9.516], [-8.844, 11.198, 9.788], [-0.111, 6.642, 9.95], [-8.899, 6.929, 9.804], [-4.518, 6.723, 10.032], [0.266, 4.24, 10.711], [-4.725, 9.104, 10.961], [-13.027, 8.974, 11.224], [-9.143, 9.088, 11.339], [2.439, 4.09, 12.397], [-6.846, 9.546, 12.814], [-3.016, 9.189, 13.154], [-11.164, 9.035, 13.113], [-3.849, 3.98, 13.247], [-0.503, 3.09, 13.285], [0.443, 5.684, 14.292], [-3.339, 6.528, 14.394], [-6.925, 7.252, 14.399], [-0.4, 0.475, 14.398], [1.695, 2.656, 15.209], [-8.181, 10.699, 15.244], [-4.809, 9.746, 15.373], [-5.602, 4.383, 15.451], [-2.047, 3.564, 15.522], [-1.421, 6.256, 16.292], [-8.695, 8.014, 16.248], [-5.078, 7.153, 16.331], [2.175, 5.38, 16.349], [-12.085, 8.937, 16.388], [-9.735, 12.382, 16.889], [0.104, 4.333, 16.946], [-6.263, 11.462, 16.953], [-7.173, 6.118, 16.972], [-3.546, 5.261, 17.011], [-6.616, 8.867, 17.937], [-3.012, 7.978, 17.966], [-10.097, 9.81, 17.98], [-0.244, 1.736, 17.94], [-3.859, 2.617, 17.989], [1.913, 4.121, 19.0], [-7.95, 12.177, 19.011], [-1.676, 5.017, 19.0], [-5.304, 5.913, 19.013], [-8.894, 6.804, 18.992], [1.549, 1.516, 20.031], [-8.289, 9.548, 20.023], [-2.016, 2.402, 20.017], [-1.149, 7.753, 20.019], [-4.742, 8.649, 20.007], [-10.384, 8.538, 20.637], [-6.832, 7.635, 20.626], [-0.539, 0.496, 20.639], [0.357, 5.849, 20.645], [-3.24, 6.739, 20.637], [-6.25, 10.383, 21.652], [-7.163, 5.022, 21.642], [-9.817, 11.278, 21.658], [0.01, 3.236, 21.67], [-3.57, 4.128, 21.654], [2.189, 5.638, 22.699], [-12.106, 9.211, 22.702], [-1.396, 6.551, 22.692], [-4.986, 7.44, 22.672], [-8.537, 8.321, 22.686]]}}, {"contact_face": "(021)", "contact_strains_percent": [5.5, 2.7], "area_angstrom2": 79.8, "formula": "Cd16Sc32Si24Te38Zn16", "electron_barrier_eV": 0.44, "hole_barrier_eV": 1.04, "interface_energy_J_per_m2": 0.17, "rough_electron_barriers_at_the_semiconductors_upper_and_lower_faces_from_the_field_in_its_middle_eV": [0.82, 0.06], "depth_of_the_deepest_atom_whose_bonding_differs_from_the_bulks_angstrom": 4.6, "k_mesh": [4, 4, 1], "largest_force_eV_per_angstrom": 0.053, "relaxation_settled": true, "thickest_mixed_layer_angstrom": 1.7, "contact_atoms": 56, "contact_atoms_over_3.6_angstrom_from_the_semiconductors": 41, "structure_from_the_learned_potential": {"lattice_angstrom": [[8.936, 0.0, 0.0], [0.0, 8.936, 0.0], [1.176, -3.682, 42.153]], "species": ["Sc", "Sc", "Sc", "Sc", "Sc", "Sc", "Si", "Si", "Si", "Si", "Si", "Si", "Sc", "Sc", "Sc", "Sc", "Sc", "Sc", "Te", "Te", "Te", "Te", "Te", "Cd", "Sc", "Cd", "Cd", "Cd", "Te", "Te", "Te", "Te", "Zn", "Zn", "Zn", "Zn", "Te", "Te", "Te", "Te", "Cd", "Cd", "Cd", "Cd", "Te", "Te", "Te", "Te", "Zn", "Zn", "Zn", "Zn", "Te", "Te", "Te", "Te", "Cd", "Cd", "Cd", "Cd", "Te", "Te", "Te", "Te", "Zn", "Zn", "Zn", "Zn", "Te", "Te", "Te", "Te", "Cd", "Cd", "Cd", "Cd", "Te", "Te", "Te", "Te", "Zn", "Zn", "Zn", "Sc", "Te", "Te", "Te", "Te", "Te", "Zn", "Sc", "Sc", "Sc", "Sc", "Sc", "Sc", "Si", "Si", "Si", "Si", "Si", "Si", "Sc", "Sc", "Sc", "Sc", "Sc", "Sc", "Si", "Si", "Si", "Si", "Si", "Si", "Sc", "Sc", "Sc", "Sc", "Sc", "Sc", "Si", "Si", "Si", "Si", "Si", "Si"], "cartesian_positions_angstrom": [[8.692, 1.891, -17.946], [5.721, 4.878, -17.931], [2.761, 7.835, -17.92], [0.365, 5.471, -17.712], [3.353, 2.487, -17.706], [6.321, 8.437, -17.696], [3.014, 5.13, -16.682], [0.006, 8.037, -16.614], [5.918, 2.129, -16.593], [1.723, 0.835, -16.149], [7.631, 3.858, -16.112], [4.69, 6.781, -15.931], [1.293, 3.446, -15.23], [7.853, 1.011, -15.045], [4.293, 0.415, -15.027], [7.329, 6.436, -14.945], [4.896, 4.106, -14.918], [1.897, 6.955, -14.909], [2.745, 4.614, -12.988], [0.116, 2.326, -12.98], [6.397, 8.721, -12.905], [2.673, 8.746, -12.681], [6.558, 4.778, -12.544], [0.224, 6.798, -12.492], [4.481, 6.696, -12.344], [6.8, 2.163, -11.055], [2.17, 2.22, -10.958], [6.702, 6.383, -10.067], [0.331, 6.702, -9.413], [4.495, 2.253, -9.386], [4.132, 6.726, -9.341], [8.914, 2.213, -9.145], [0.011, -0.059, -7.802], [0.022, 4.494, -7.81], [4.462, 0.039, -7.833], [4.453, 4.466, -7.834], [6.702, 8.936, -6.376], [6.702, 4.468, -6.376], [2.234, 0.0, -6.376], [2.234, 4.468, -6.376], [6.702, 6.702, -4.653], [6.702, 2.234, -4.653], [2.234, 6.702, -4.653], [2.234, 2.234, -4.653], [8.936, 6.702, -2.929], [0.0, 2.234, -2.929], [4.468, 6.702, -2.929], [4.468, 2.234, -2.929], [0.0, 0.0, -1.464], [0.0, 4.468, -1.464], [4.468, 0.0, -1.464], [4.468, 4.468, -1.464], [6.702, 8.936, 0.0], [6.702, 4.468, 0.0], [2.234, 0.0, 0.0], [2.234, 4.468, 0.0], [6.702, 6.702, 1.724], [6.702, 2.234, 1.724], [2.234, 6.702, 1.724], [2.234, 2.234, 1.724], [8.936, 6.702, 3.447], [0.0, 2.234, 3.447], [4.468, 6.702, 3.447], [4.468, 2.234, 3.447], [0.0, 0.0, 4.912], [0.0, 4.468, 4.912], [4.468, 0.0, 4.912], [4.468, 4.468, 4.912], [6.702, 8.936, 6.376], [6.702, 4.468, 6.376], [2.234, 0.0, 6.376], [2.234, 4.468, 6.376], [6.86, 6.719, 8.121], [6.665, 2.232, 8.096], [2.24, 6.662, 8.104], [2.166, 2.273, 8.098], [8.988, 6.283, 9.854], [4.432, 2.376, 9.84], [8.883, 2.126, 9.879], [4.517, 6.901, 9.836], [0.942, 8.616, 10.275], [3.258, 0.118, 10.985], [4.475, 4.649, 11.093], [0.962, 1.395, 12.567], [0.942, 4.138, 13.362], [3.698, 1.18, 13.437], [4.702, 4.856, 13.722], [1.184, 7.618, 13.756], [7.304, 1.467, 13.792], [8.059, 5.81, 14.33], [5.179, 2.492, 15.528], [2.32, 5.43, 15.558], [8.111, 8.4, 15.666], [8.767, 3.05, 15.827], [2.772, 0.046, 15.857], [5.779, 6.077, 15.989], [2.408, 2.654, 16.812], [5.375, 8.629, 16.819], [8.35, 5.609, 16.881], [4.107, 4.329, 17.417], [1.127, 7.307, 17.413], [7.062, 1.39, 17.424], [0.764, 1.011, 18.447], [3.746, 6.967, 18.459], [6.721, 3.989, 18.469], [4.333, 1.615, 18.663], [1.379, 4.568, 18.666], [7.31, 7.575, 18.699], [3.982, 4.224, 19.8], [6.951, 1.258, 19.795], [1.007, 7.197, 19.789], [5.683, 5.927, 20.258], [8.663, 2.95, 20.252], [2.708, 8.908, 20.243], [2.334, 2.578, 21.36], [5.315, 8.534, 21.368], [8.298, 5.564, 21.362], [8.902, 0.207, 21.55], [2.948, 6.166, 21.556], [5.933, 3.203, 21.556], [5.56, 5.798, 22.664], [8.535, 2.824, 22.655], [2.584, 8.785, 22.653], [7.247, 7.502, 23.131], [1.302, 4.51, 23.124], [4.294, 1.556, 23.098]]}, "structure_relaxed_in_r2scan": {"lattice_angstrom": [[8.936, 0.0, 0.0], [0.0, 8.936, 0.0], [1.203, -3.647, 42.16]], "species": ["Sc", "Sc", "Sc", "Sc", "Sc", "Sc", "Si", "Si", "Si", "Si", "Si", "Si", "Sc", "Sc", "Sc", "Sc", "Sc", "Sc", "Te", "Te", "Te", "Te", "Te", "Cd", "Sc", "Cd", "Cd", "Cd", "Te", "Te", "Te", "Te", "Zn", "Zn", "Zn", "Zn", "Te", "Te", "Te", "Te", "Cd", "Cd", "Cd", "Cd", "Te", "Te", "Te", "Te", "Zn", "Zn", "Zn", "Zn", "Te", "Te", "Te", "Te", "Cd", "Cd", "Cd", "Cd", "Te", "Te", "Te", "Te", "Zn", "Zn", "Zn", "Zn", "Te", "Te", "Te", "Te", "Cd", "Cd", "Cd", "Cd", "Te", "Te", "Te", "Te", "Zn", "Zn", "Zn", "Sc", "Te", "Te", "Te", "Te", "Te", "Zn", "Sc", "Sc", "Sc", "Sc", "Sc", "Sc", "Si", "Si", "Si", "Si", "Si", "Si", "Sc", "Sc", "Sc", "Sc", "Sc", "Sc", "Si", "Si", "Si", "Si", "Si", "Si", "Sc", "Sc", "Sc", "Sc", "Sc", "Sc", "Si", "Si", "Si", "Si", "Si", "Si"], "cartesian_positions_angstrom": [[8.675, 1.866, -17.945], [5.704, 4.848, -17.928], [2.735, 7.824, -17.927], [0.365, 5.466, -17.732], [3.35, 2.483, -17.718], [6.314, 8.43, -17.71], [2.99, 5.099, -16.677], [0.005, 8.035, -16.635], [5.912, 2.115, -16.59], [1.707, 0.828, -16.143], [7.617, 3.832, -16.103], [4.685, 6.785, -15.973], [1.262, 3.435, -15.229], [7.895, 1.017, -15.042], [4.271, 0.394, -15.046], [7.293, 6.418, -15.0], [4.903, 4.125, -14.935], [1.946, 6.987, -14.935], [2.751, 4.601, -13.0], [0.119, 2.338, -12.914], [6.373, 8.729, -12.919], [2.667, 8.723, -12.635], [6.561, 4.815, -12.537], [0.193, 6.789, -12.621], [4.469, 6.694, -12.409], [6.8, 2.152, -11.087], [2.182, 2.228, -10.969], [6.715, 6.444, -10.129], [0.347, 6.711, -9.406], [4.505, 2.256, -9.379], [4.131, 6.732, -9.347], [8.913, 2.219, -9.127], [0.006, -0.063, -7.814], [0.014, 4.515, -7.824], [4.46, 0.033, -7.855], [4.458, 4.485, -7.859], [6.702, 8.936, -6.376], [6.702, 4.468, -6.376], [2.234, 0.0, -6.376], [2.234, 4.468, -6.376], [6.702, 6.702, -4.653], [6.702, 2.234, -4.653], [2.234, 6.702, -4.653], [2.234, 2.234, -4.653], [8.936, 6.702, -2.929], [0.0, 2.234, -2.929], [4.468, 6.702, -2.929], [4.468, 2.234, -2.929], [0.0, 0.0, -1.464], [0.0, 4.468, -1.464], [4.468, 0.0, -1.464], [4.468, 4.468, -1.464], [6.702, 8.936, 0.0], [6.702, 4.468, 0.0], [2.234, 0.0, 0.0], [2.234, 4.468, 0.0], [6.702, 6.702, 1.724], [6.702, 2.234, 1.724], [2.234, 6.702, 1.724], [2.234, 2.234, 1.724], [8.936, 6.702, 3.447], [0.0, 2.234, 3.447], [4.468, 6.702, 3.447], [4.468, 2.234, 3.447], [0.0, 0.0, 4.912], [0.0, 4.468, 4.912], [4.468, 0.0, 4.912], [4.468, 4.468, 4.912], [6.702, 8.936, 6.376], [6.702, 4.468, 6.376], [2.234, 0.0, 6.376], [2.234, 4.468, 6.376], [6.846, 6.727, 8.129], [6.655, 2.236, 8.106], [2.238, 6.658, 8.118], [2.146, 2.277, 8.123], [8.974, 6.293, 9.843], [4.423, 2.372, 9.832], [8.864, 2.118, 9.875], [4.51, 6.9, 9.85], [0.971, 8.619, 10.261], [3.265, 0.107, 11.018], [4.474, 4.642, 11.118], [0.926, 1.351, 12.596], [0.918, 4.106, 13.33], [3.666, 1.197, 13.411], [4.721, 4.858, 13.731], [1.196, 7.591, 13.762], [7.274, 1.443, 13.768], [8.068, 5.812, 14.335], [5.159, 2.459, 15.54], [2.292, 5.383, 15.561], [8.109, 8.409, 15.653], [8.784, 3.027, 15.81], [2.772, 0.06, 15.85], [5.785, 6.076, 15.993], [2.411, 2.654, 16.804], [5.367, 8.627, 16.818], [8.354, 5.59, 16.872], [4.11, 4.331, 17.414], [1.13, 7.302, 17.404], [7.065, 1.385, 17.422], [0.757, 1.001, 18.458], [3.727, 6.96, 18.477], [6.715, 3.98, 18.486], [4.342, 1.622, 18.664], [1.396, 4.573, 18.665], [7.314, 7.575, 18.684], [3.989, 4.226, 19.802], [6.956, 1.257, 19.797], [1.007, 7.2, 19.782], [5.687, 5.931, 20.256], [8.665, 2.948, 20.255], [2.71, 8.916, 20.25], [2.328, 2.574, 21.387], [5.311, 8.531, 21.394], [8.291, 5.555, 21.392], [8.928, 0.236, 21.538], [2.969, 6.194, 21.531], [5.96, 3.224, 21.541], [5.577, 5.816, 22.666], [8.542, 2.835, 22.66], [2.593, 8.797, 22.663], [7.262, 7.516, 23.122], [1.31, 4.525, 23.108], [4.309, 1.576, 23.099]]}}], "notes_on_the_results": {"notes": ["in cells 1, 2, 3 and 4 the two interfaces together are rich in the semiconductor's anions, as the search could choose among a face's endings and add atoms; a real contact with fewer to draw on could have another barrier", "at electron barriers under 0.16 eV the Fermi level is inside r²SCAN's own conduction band, whose electrons may hold the barrier up", "in 2 of its 4 cells the two crystals have mixed, so the interface isn't abrupt: the barrier there is that of the mixed layer found, and not of the contact's own crystal and face, and the interface energy includes the heat of that reaction, as far as this thin cell and short search let it go", "the search could add or remove atoms at the chemical potentials given, as if from a reservoir, and the interface energy includes what that gained; had the two crystals been their only source, with pure elements left over or the alloy's proportions shifted, the same cells would give 1.17 J/m², or less if those elements reacted in turn", "along (001) this ordered alloy is a stack of pure planes, and the search tried only three of each face's four endings, so which parent compound's layer meets the contact, and a surplus of up to a plane, may come from that limit or from only a slight preference"]}, "run_times": ["structure search with the learned potential PET-MAD, 4 runs (126 to 194 atoms): 650 to 1,622 s each on 16 vCPUs (AMD EPYC).", "r²SCAN relaxation in our DFT code, 2 runs (188 to 194 atoms): 244 to 266 s each on 60 vCPUs (AMD EPYC, Intel Xeon).", "r²SCAN single point in our DFT code (188 atoms): 877 s on 60 vCPUs (Intel Xeon).", "r²SCAN single point in our DFT code, 2 runs (154 to 194 atoms): 122 to 298 s each on 60 vCPUs (Intel Xeon).", "r²SCAN relaxation in our DFT code, 2 runs (126 to 154 atoms): 234 to 387 s each on 16 vCPUs (AMD EPYC, Intel Xeon).", "r²SCAN single point in our DFT code (126 atoms): 249 s on 16 vCPUs (AMD EPYC)."]}